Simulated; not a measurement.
{"series": "A free film of a compound in the phase non-polar orthorhombic (Pbcn) with (001) faces, 6 layers of cations thick, at its crystal's own lattice, bare", "what_changes": "the compound", "about": "These values are gathered from the members' own records, and the series may have further members that aren't given here. A pair of members is compared in the methods that have both. The methods disagree on it if two put it in opposite orders, each by more than any stated margin, and it's otherwise too close to tell if one is within that margin. Signs are counted likewise. A percentage is null where the mean size is within the margin. Agreement between methods doesn't show that they're right.", "quantities": [{"quantity": "the mean surface energy of its two faces, in J/m²", "methods_and_checks": ["Single points, in VASP unless another code is named, on r²SCAN+rVV10 structures that the learned potential PET-MAD searched, at 0 K with static nuclei. One-shot HSE06 is HSE06's energy and levels on r²SCAN+rVV10's orbitals, without self-consistency. r²SCAN+rVV10's bare surface energies, as means over Wulff shapes, against 17 measured on oxides, nearly all by calorimetry on powders: 28% off on average (our mark is 25%), and 7 are too large in size; the changes between them are 79% off (mark 50%), and 37 of 49 go the right way. This missed our marks. The measurements disagree too: monoclinic ZrO2 has 3.45 J/m² by its heat of solution (Radha et al., 2009), and 1.93 by that of adsorbing water (Drazin and Castro, 2015). r²SCAN+rVV10's shifts of the outer atoms, against 18 from diffraction on TiO2, Al2O3, MgO and ZnO: 64% off on average (our mark is 40%), and 12 are too large in size; 16 of 18 have the right sign. This missed our marks. A search with twice the effort, from another seed, found a lower form, by over 0.02 J/m², in 0 of 40 bare films that keep their phase. The largest gain was 0.00 J/m², or 0% of their mean surface energy. The records give the forms so found, but a film with no such start may have missed as much."], "members": [{"member": "HfO2", "r²SCAN+rVV10": 2.02, "r²SCAN": 1.796, "PBEsol": 1.667, "LDA": 1.869, "one-shot HSE06": 1.651, "HSE06": 1.646}, {"member": "ZrO2", "note": "It has left its phase, as it was cut. ZrO2's free Pbcn crystal isn't quite a minimum in r²SCAN+rVV10. "}, {"member": "Hf0.5Zr0.5O2", "r²SCAN+rVV10": 1.936, "r²SCAN": 1.717, "PBEsol": 1.596, "LDA": 1.802, "one-shot HSE06": 1.585, "HSE06": 1.581}], "agreement": {"margin": 0.02, "all methods": {"on_each_member's_sign": {"agree": 2, "disagree": 0}, "on_each_pair's_order": {"agree": 1, "disagree": 0}}, "r²SCAN against r²SCAN+rVV10": {"on_each_member's_sign": {"agree": 2, "disagree": 0}, "on_each_pair's_order": {"agree": 1, "disagree": 0}, "mean_difference": -0.221, "mean_absolute_difference_as_percent_of_the_mean_size": 11.2, "mean_absolute_difference_in_changes_between_members_as_percent_of_their_mean_size": 6.0}, "PBEsol against r²SCAN+rVV10": {"on_each_member's_sign": {"agree": 2, "disagree": 0}, "on_each_pair's_order": {"agree": 1, "disagree": 0}, "mean_difference": -0.346, "mean_absolute_difference_as_percent_of_the_mean_size": 17.5, "mean_absolute_difference_in_changes_between_members_as_percent_of_their_mean_size": 15.5}, "LDA against r²SCAN+rVV10": {"on_each_member's_sign": {"agree": 2, "disagree": 0}, "on_each_pair's_order": {"agree": 1, "disagree": 0}, "mean_difference": -0.142, "mean_absolute_difference_as_percent_of_the_mean_size": 7.2, "mean_absolute_difference_in_changes_between_members_as_percent_of_their_mean_size": 20.2}, "one-shot HSE06 against r²SCAN+rVV10": {"on_each_member's_sign": {"agree": 2, "disagree": 0}, "on_each_pair's_order": {"agree": 1, "disagree": 0}, "mean_difference": -0.36, "mean_absolute_difference_as_percent_of_the_mean_size": 18.2, "mean_absolute_difference_in_changes_between_members_as_percent_of_their_mean_size": 21.4}, "HSE06 against r²SCAN+rVV10": {"on_each_member's_sign": {"agree": 2, "disagree": 0}, "on_each_pair's_order": {"agree": 1, "disagree": 0}, "mean_difference": -0.365, "mean_absolute_difference_as_percent_of_the_mean_size": 18.4, "mean_absolute_difference_in_changes_between_members_as_percent_of_their_mean_size": 22.6}}}, {"quantity": "the film's energy over the compound's usual crystal, in meV per cation", "methods_and_checks": ["Single points, in VASP unless another code is named, on r²SCAN+rVV10 structures that the learned potential PET-MAD searched, at 0 K with static nuclei. One-shot HSE06 is HSE06's energy and levels on r²SCAN+rVV10's orbitals, without self-consistency. r²SCAN+rVV10's bare surface energies, as means over Wulff shapes, against 17 measured on oxides, nearly all by calorimetry on powders: 28% off on average (our mark is 25%), and 7 are too large in size; the changes between them are 79% off (mark 50%), and 37 of 49 go the right way. This missed our marks. The measurements disagree too: monoclinic ZrO2 has 3.45 J/m² by its heat of solution (Radha et al., 2009), and 1.93 by that of adsorbing water (Drazin and Castro, 2015). r²SCAN+rVV10's shifts of the outer atoms, against 18 from diffraction on TiO2, Al2O3, MgO and ZnO: 64% off on average (our mark is 40%), and 12 are too large in size; 16 of 18 have the right sign. This missed our marks. A search with twice the effort, from another seed, found a lower form, by over 0.02 J/m², in 0 of 40 bare films that keep their phase. The largest gain was 0.00 J/m², or 0% of their mean surface energy. The records give the forms so found, but a film with no such start may have missed as much."], "members": [{"member": "HfO2", "r²SCAN+rVV10": 708.1, "r²SCAN": 615.2, "PBEsol": 618.0, "LDA": 728.5, "one-shot HSE06": 545.7, "HSE06": 544.4}, {"member": "ZrO2", "note": "It has left its phase, as it was cut. ZrO2's free Pbcn crystal isn't quite a minimum in r²SCAN+rVV10. ", "r²SCAN+rVV10": 648.3, "r²SCAN": 577.9, "PBEsol": 552.7, "LDA": 637.7, "one-shot HSE06": 555.1, "HSE06": 554.4}, {"member": "Hf0.5Zr0.5O2", "r²SCAN+rVV10": 699.4, "r²SCAN": 610.9, "PBEsol": 614.4, "LDA": 722.7, "one-shot HSE06": 547.2, "HSE06": 548.1}], "agreement": {"margin": 3.0, "all methods": {"on_each_member's_sign": {"agree": 3, "disagree": 0}, "on_each_pair's_order": {"agree": 0, "disagree": 3}}, "r²SCAN against r²SCAN+rVV10": {"on_each_member's_sign": {"agree": 3, "disagree": 0}, "on_each_pair's_order": {"agree": 3, "disagree": 0}, "mean_difference": -83.9, "mean_absolute_difference_as_percent_of_the_mean_size": 12.2, "mean_absolute_difference_in_changes_between_members_as_percent_of_their_mean_size": 37.6}, "PBEsol against r²SCAN+rVV10": {"on_each_member's_sign": {"agree": 3, "disagree": 0}, "on_each_pair's_order": {"agree": 3, "disagree": 0}, "mean_difference": -90.2, "mean_absolute_difference_as_percent_of_the_mean_size": 13.2, "mean_absolute_difference_in_changes_between_members_as_percent_of_their_mean_size": 17.7}, "LDA against r²SCAN+rVV10": {"on_each_member's_sign": {"agree": 3, "disagree": 0}, "on_each_pair's_order": {"agree": 3, "disagree": 0}, "mean_difference": 11.0, "mean_absolute_difference_as_percent_of_the_mean_size": 2.6, "mean_absolute_difference_in_changes_between_members_as_percent_of_their_mean_size": 56.7}, "one-shot HSE06 against r²SCAN+rVV10": {"on_each_member's_sign": {"agree": 3, "disagree": 0}, "on_each_pair's_order": {"agree": 0, "disagree": 2, "too_close_to_tell": 1}, "mean_difference": -136.0, "mean_absolute_difference_as_percent_of_the_mean_size": 19.8, "mean_absolute_difference_in_changes_between_members_as_percent_of_their_mean_size": 115.7}, "HSE06 against r²SCAN+rVV10": {"on_each_member's_sign": {"agree": 3, "disagree": 0}, "on_each_pair's_order": {"agree": 0, "disagree": 3}, "mean_difference": -136.0, "mean_absolute_difference_as_percent_of_the_mean_size": 19.9, "mean_absolute_difference_in_changes_between_members_as_percent_of_their_mean_size": 116.7}}}, {"quantity": "the film's gap, in eV", "methods_and_checks": ["Single points, in VASP unless another code is named, on r²SCAN+rVV10 structures that the learned potential PET-MAD searched, at 0 K with static nuclei. One-shot HSE06 is HSE06's energy and levels on r²SCAN+rVV10's orbitals, without self-consistency. The crystals' ionisation energies in HSE06, one-shot or self-consistent, against 9 from photoemission on oxides and GaN: 7% off on average (our mark is 10%), and 3 are too large in size; the changes between them are 71% off (mark 50%), and 24 of 27 go the right way. This missed our marks. A search with twice the effort, from another seed, found a lower form, by over 0.02 J/m², in 0 of 40 bare films that keep their phase. The largest gain was 0.00 J/m², or 0% of their mean surface energy. The records give the forms so found, but a film with no such start may have missed as much. One-shot gaps are wider than self-consistent ones by 10% in TiO2, 32% in CeO2, and within 5% of them in our other compounds that had both."], "members": [{"member": "HfO2", "r²SCAN+rVV10": 4.12, "one-shot HSE06": 5.23, "HSE06": 5.13}, {"member": "ZrO2", "note": "It has left its phase, as it was cut. ZrO2's free Pbcn crystal isn't quite a minimum in r²SCAN+rVV10. ", "r²SCAN+rVV10": 3.97, "one-shot HSE06": 5.12, "HSE06": 5.02}, {"member": "Hf0.5Zr0.5O2", "r²SCAN+rVV10": 4.1, "one-shot HSE06": 5.23, "HSE06": 5.13}], "agreement": {"margin": 0.05, "all methods": {"on_each_member's_sign": {"agree": 3, "disagree": 0}, "on_each_pair's_order": {"agree": 2, "disagree": 0, "too_close_to_tell": 1}}, "one-shot HSE06 against r²SCAN+rVV10": {"on_each_member's_sign": {"agree": 3, "disagree": 0}, "on_each_pair's_order": {"agree": 2, "disagree": 0, "too_close_to_tell": 1}, "mean_difference": 1.13, "mean_absolute_difference_as_percent_of_the_mean_size": 27.8, "mean_absolute_difference_in_changes_between_members_as_percent_of_their_mean_size": 26.7}, "HSE06 against r²SCAN+rVV10": {"on_each_member's_sign": {"agree": 3, "disagree": 0}, "on_each_pair's_order": {"agree": 2, "disagree": 0, "too_close_to_tell": 1}, "mean_difference": 1.03, "mean_absolute_difference_as_percent_of_the_mean_size": 25.3, "mean_absolute_difference_in_changes_between_members_as_percent_of_their_mean_size": 26.7}}}, {"quantity": "the crystal's ionisation energy through the film's faces, as their mean, in eV", "methods_and_checks": ["Single points, in VASP unless another code is named, on r²SCAN+rVV10 structures that the learned potential PET-MAD searched, at 0 K with static nuclei. One-shot HSE06 is HSE06's energy and levels on r²SCAN+rVV10's orbitals, without self-consistency. The crystals' ionisation energies in HSE06, one-shot or self-consistent, against 9 from photoemission on oxides and GaN: 7% off on average (our mark is 10%), and 3 are too large in size; the changes between them are 71% off (mark 50%), and 24 of 27 go the right way. This missed our marks. A search with twice the effort, from another seed, found a lower form, by over 0.02 J/m², in 0 of 40 bare films that keep their phase. The largest gain was 0.00 J/m², or 0% of their mean surface energy. The records give the forms so found, but a film with no such start may have missed as much. One-shot gaps are wider than self-consistent ones by 10% in TiO2, 32% in CeO2, and within 5% of them in our other compounds that had both."], "members": [{"member": "HfO2", "r²SCAN+rVV10": 7.68, "one-shot HSE06": 8.43, "HSE06": 8.41}, {"member": "ZrO2", "note": "It has left its phase, as it was cut. ZrO2's free Pbcn crystal isn't quite a minimum in r²SCAN+rVV10. "}, {"member": "Hf0.5Zr0.5O2", "r²SCAN+rVV10": 7.5, "one-shot HSE06": 8.26, "HSE06": 8.25}], "agreement": {"margin": 0.05, "all methods": {"on_each_member's_sign": {"agree": 2, "disagree": 0}, "on_each_pair's_order": {"agree": 1, "disagree": 0}}, "one-shot HSE06 against r²SCAN+rVV10": {"on_each_member's_sign": {"agree": 2, "disagree": 0}, "on_each_pair's_order": {"agree": 1, "disagree": 0}, "mean_difference": 0.755, "mean_absolute_difference_as_percent_of_the_mean_size": 9.9, "mean_absolute_difference_in_changes_between_members_as_percent_of_their_mean_size": 5.6}, "HSE06 against r²SCAN+rVV10": {"on_each_member's_sign": {"agree": 2, "disagree": 0}, "on_each_pair's_order": {"agree": 1, "disagree": 0}, "mean_difference": 0.74, "mean_absolute_difference_as_percent_of_the_mean_size": 9.7, "mean_absolute_difference_in_changes_between_members_as_percent_of_their_mean_size": 11.1}}}, {"quantity": "the mean surface stress, in N/m", "methods_and_checks": ["Single points, in VASP unless another code is named, on r²SCAN+rVV10 structures that the learned potential PET-MAD searched, at 0 K with static nuclei. One-shot HSE06 is HSE06's energy and levels on r²SCAN+rVV10's orbitals, without self-consistency. It hasn't been checked against measurements. A search with twice the effort, from another seed, found a lower form, by over 0.02 J/m², in 0 of 40 bare films that keep their phase. The largest gain was 0.00 J/m², or 0% of their mean surface energy. The records give the forms so found, but a film with no such start may have missed as much."], "members": [{"member": "HfO2", "r²SCAN+rVV10": -0.01}, {"member": "ZrO2", "note": "It has left its phase, as it was cut. ZrO2's free Pbcn crystal isn't quite a minimum in r²SCAN+rVV10. "}, {"member": "Hf0.5Zr0.5O2", "r²SCAN+rVV10": -0.21}]}]}